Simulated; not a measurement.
{"formula": "Sr2MgPt3Zn4", "space_group": "P-4m2", "property": "plasma frequency and Fermi velocity", "method": {"name": "r²SCAN", "program": "The DFT code and BoltzTraP2 26.3.1", "known_error": "In our tests on 28 metals, its plasma frequencies missed the measured ones by 13% in the median and were mostly too high, most of all in the magnets Fe and FeSn, at 1.7 and 2.6 times the measured."}, "notes": ["BoltzTraP2 interpolated the bands from 654 irreducible k-points. The sums over the Fermi surface are at 300 K, without spin–orbit coupling. The plasma frequency is Drude's, unscreened. All electrons are taken to have one mean free path λ, which isn't calculated. Correlations that make electrons heavier are left out."], "structure": {"cell": {"a": 4.208, "c": 11.319}, "sites": [["Sr", "2g", 0, 0.5, 0.2636], ["Mg", "1a", 0, 0, 0], ["Pt", "1b", 0.5, 0.5, 0], ["Pt", "2g", 0, 0.5, 0.6318], ["Zn", "1c", 0.5, 0.5, 0.5], ["Zn", "1d", 0, 0, 0.5], ["Zn", "2g", 0, 0.5, 0.8569]], "relaxed_in": "r²SCAN", "starting_structure": "a calculated one from the Alexandria database"}, "values": {"plasma_frequency_eV": 4.16, "rms_fermi_velocity_1e5_m_per_s": 5.58, "resistivity_times_mean_free_path_1e-16_ohm_m2": 16.9, "lowest_plasma_frequency_eV": 3.79, "highest_plasma_frequency_eV": 4.33, "resistivity_times_mean_free_path_along_best_axis_1e-16_ohm_m2": 15.6, "resistivity_times_mean_free_path_along_worst_axis_1e-16_ohm_m2": 20.3}, "ground_state": {"method": "r²SCAN", "program": "dft", "energy_above_hull_meV_per_atom": 49, "magnetic_order": "none"}, "notes_on_the_results": {"notes": ["The plasma frequency is 4.33 eV in the ab plane and 3.79 along c, with a root mean square of 4.16. On their own k-mesh, these sums have 0.43 states per eV and atom at the Fermi level.", "The resistivity times λ is 15.6 × 10⁻¹⁶ Ω m² in the ab plane and 20.3 along c, with a harmonic mean of 16.9."]}, "run_times": {"this_property": ["r²SCAN single point with band energies (10 atoms, 256 k-points, bands at 50 k-points): 27 s on 4 vCPUs (AMD EPYC).", "r²SCAN single point with band energies, 6 runs (10 atoms, 256 k-points): from 17 s (bands at 105 k-points) to 43 s (bands at 320 k-points) on 16 vCPUs (AMD EPYC), summing to 3.1 min.", "BoltzTraP2, band interpolation and Boltzmann transport, 4 runs (10 atoms, 10 bands): from 9 s (270 irreducible k-points) to 13 s (654 irreducible k-points) on 4 vCPUs (AMD EPYC), summing to 44 s.", "Together these used 54 vCPU-minutes."]}}